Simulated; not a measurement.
{"formula": "Zr2AsTe", "space_group": "P6_3/mmc", "property": "electric field gradients and quadrupole couplings", "method": {"name": "r²SCAN", "program": "dft", "known_error": "In our tests on 74 crystals, 83 quadrupole couplings of various elements lay typically 10% from the measured ones, and within 25% four times in five, though small ones can be far off."}, "notes": ["The gradients are for atoms at rest. Vzz is the tensor's principal value of largest size. A coupling is the size of eQVzz/h, for the isotope's tabulated quadrupole moment Q (Stone, IAEA, INDC(NDS)-0833, 2021).", "Spin–orbit coupling is left out, which can move the gradients at and beside Te. In our tests it moved some heavy elements' by next to nothing, and Bi's in Bi₂Se₃ by over half."], "caution": "Some of these results are doubtful; see the notes after them.", "values": {"sites": {"Zr": {"Vzz_1e21_V_per_m2": 0.25, "asymmetry": 0.0, "isotope": "91Zr", "quadrupole_coupling_size_MHz": 1.07, "highest_NQR_line_MHz": 0.322}, "As": {"Vzz_1e21_V_per_m2": 2.17, "asymmetry": 0.0, "Vzz_axis": "along c", "isotope": "75As", "quadrupole_coupling_size_MHz": 16.3, "highest_NQR_line_MHz": 8.16}, "Te": {"Vzz_1e21_V_per_m2": 2.8, "asymmetry": 0.0}}}, "structure": {"cell": {"a": 4.004, "c": 13.101}, "sites": [["Zr", "4f", "1/3", "2/3", 0.6003], ["As", "2a", 0, 0, 0], ["Te", "2c", "1/3", "2/3", 0.25]], "relaxed_in": "r²SCAN", "starting_structure": "a guess, made by putting other elements into another crystal's structure, and relaxing or resizing it with learned potentials"}, "ground_state": {"method": "r²SCAN", "program": "dft", "energy_above_hull_meV_per_atom": 0, "magnetic_order": "none"}, "notes_on_the_results": {"notes": ["By Löwdin's projections, As's p orbital along the axis of Vzz holds 1.30 electrons, and the two across it 1.28 each on average. These counts move charge from anions to cations, so they compare only between sites with like neighbours, and to about 0.03 electron. In our tests an imbalance of under 0.2 electron followed the gradient poorly.", "At Zr and Te, a coarser mesh of k-points may change the gradient by up to a quarter, or by 0.04 × 10²¹ V/m² where it is small."]}, "run_times": {"this_property": ["r²SCAN single point with electric field gradients (8 atoms, 2,800 k-points): 12 s on 16 vCPUs (AMD EPYC).", "r²SCAN single point with electric field gradients (8 atoms, 1,280 k-points): 22 s on 4 vCPUs (AMD EPYC).", "r²SCAN single point (8 atoms, 576 k-points): 19 s on 4 vCPUs (AMD EPYC).", "Together these used 5.9 vCPU-minutes."]}}